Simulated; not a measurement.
{"formula": "CuCr4TiSe8", "space_group": "F-43m", "property": "electronic permittivity and Born charges", "method": {"name": "HSE06 perturbation theory, with the ions held, on the structure from r²SCAN", "program": "dft", "known_error": "In our tests of HSE06 on 15 magnetic insulators, beside four in which it gave no value or didn't finish, the electronic permittivity was typically 6% from the measured one, and no crystal's mean error was much over 10%, except in two compounds of Eu, whose values were 20 and 51% too high."}, "notes": ["HSE06, or a U, can also open a gap in a crystal that is really a metal, and an insulator's response then doesn't apply to it.", "The remaining notes are on the crystal's structure and ground state.", "Without a U, r²SCAN can turn an insulating sulfide or selenide with moments into a metal, as r²SCAN did GaV₄S₈ in our tests, though most such metals had no gap in HSE06 either.", "r²SCAN can give a metal moments that are too large, or that the real one lacks, and can choose the wrong order."], "caution": "Some of these results are doubtful; see the notes after them.", "values": {"electronic_permittivity": null, "refractive_index": null, "principal_refractive_indices": null, "birefringence": null, "reflectance_below_the_gap": null, "electronic_polarisability_Å3_per_formula_unit": null, "electronic_permittivity_tensor": null, "born_charges_e": null}, "structure": {"cell": {"a": 10.553}, "sites": [["Cu", "4a", 0, 0, 0], ["Cr", "16e", 0.6283, 0.6283, 0.6283], ["Ti", "4c", 0.25, 0.25, 0.25], ["Se", "16e", 0.384, 0.384, 0.384], ["Se", "16e", 0.867, 0.867, 0.867]], "relaxed_in": "r²SCAN", "starting_structure": "a calculated one from the Open Quantum Materials Database"}, "ground_state": {"method": "r²SCAN", "program": "dft", "energy_above_hull_meV_per_atom": 33, "magnetic_order": "ferromagnetic"}, "notes_on_the_results": {"notes": ["No permittivity is given. In HSE06 this magnet came out with no gap, or almost none. Its states weren't searched in that functional, so that needn't be the lowest.", "The crystal has no gap in r²SCAN, and a separate run found one of 0.85 eV in HSE06. That gap is from a start with the d or f orbitals filled another way, which ends 22 meV per atom below the usual start, with no atom moved. A run from such a start needn't keep the magnetic order.", "The remaining notes are on the crystal's structure and ground state.", "The Ti ions lie on a symmetry axis and, by a rough count from the net moment, may have their d level partly filled, and no run started from a Jahn–Teller distortion that alternates from ion to ion. So r²SCAN could have missed a gap that needs such a distortion, or an order of the orbitals or charges.", "The ground state's Fermi level lies about 0.3 eV above a gap of about 0.4 eV, with 1 electron between them for every 14 atoms."]}, "run_times": {"this_property": ["HSE06 single point (14 atoms, 3×3×3 k-mesh, spin-polarised): 2.6 min on 16 vCPUs (Intel Xeon)."]}}